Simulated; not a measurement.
{"formula": "Cs2Rb3NaCl6", "space_group": "C2/m", "property": "effective masses", "method": {"name": "r²SCAN+rVV10 without spin–orbit coupling or phonons, as the bare bands' conductivity masses, averaged over each edge's carriers at 300 K", "program": "The DFT code and BoltzTraP2 26.3.1", "known_error": "We have no test on bands as narrow as its holes', whose masses depend strongly on the functional, and whose real carriers often hop as small polarons, while in our tests the electrons' masses of 12 semiconductors were 8% off HSE06's."}, "notes": ["A carrier's mass is the harmonic mean over directions.", "The distance to the next band is the least at one k-point, among the states within 0.1 eV of the edge.", "Coordinates of k are in the reciprocal axes of the conventional cell.", "The remaining notes are on the crystal's structure and ground state.", "The gap of a halide in r²SCAN+rVV10 is typically 25 to 35% too narrow, by our tests."], "structure": {"cell": {"a": 8.097, "b": 13.948, "c": 7.908, "beta": 110.02}, "sites": [["Cs", "4g", 0, 0.1654, 0], ["Rb", "2c", 0, 0, 0.5], ["Rb", "4h", 0, 0.3283, 0.5], ["Na", "2b", 0, 0.5, 0], ["Cl", "4i", 0.289, 0, 0.2412], ["Cl", "8j", 0.2329, 0.3492, 0.247]], "relaxed_in": "r²SCAN+rVV10", "starting_structure": "a calculated one from the Alexandria database"}, "values": {"electron_mass_mₑ": 0.44, "electron_masses_by_direction_mₑ": {"at 4° from the normal to the ab plane": 0.43, "at 4° from a": 0.44, "along b": 0.45}, "electron_density_of_states_mass_mₑ": 0.43, "effective_density_of_conduction_states_at_300_K_per_cm3": 7.2e+18, "conduction_bottom_at": "Γ", "distance_to_the_next_conduction_band_eV": 1.49, "hole_mass_mₑ": 11, "hole_masses_by_direction_mₑ": {"along b": 9.6, "at 3° from [101]": 10, "at 2° from [10−1]": 16}, "hole_density_of_states_mass_mₑ": 17, "effective_density_of_valence_states_at_300_K_per_cm3": 1.7e+21, "valence_top_at": "near k = (0.15, 0.45, 0.12)", "distance_to_the_next_valence_band_eV": 0.0}, "ground_state": {"method": "r²SCAN+rVV10", "program": "dft", "energy_above_hull_meV_per_atom": 56, "magnetic_order": "none"}, "run_times": {"this_property": ["r²SCAN+rVV10 single point with band energies, 5 runs (12 atoms, 3×3×3 k-mesh): from 8 s (bands at 46 k-points) to 35 s (bands at 320 k-points) on 16 vCPUs (Intel Xeon), summing to 1.7 min.", "r²SCAN+rVV10 single point with band energies (12 atoms, 3×3×3 k-mesh, bands at 1 k-point): 9 s on 4 vCPUs (Intel Xeon).", "BoltzTraP2, band interpolation and Boltzmann transport (12 atoms, 13 bands, 552 irreducible k-points): 7 s on 4 vCPUs (Intel Xeon).", "Together these used 29 vCPU-minutes."]}}